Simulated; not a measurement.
{"formula": "Sr2CoGe2O7", "space_group": "P-42_1m", "property": "lattice thermal conductivity", "of": {"temperature_K": 600}, "method": {"name": "the phonons' Boltzmann equation with three-phonon, four-phonon and isotope scattering but none by spins, and wave-like tunnelling between branches, on forces from r²SCAN+U", "program": "The DFT code, phono3py 4.13 and FourPhonon 1.3, with our own scripts for the force constants", "known_error": "In our tests near 300 K, some in PBEsol, crystals that were too anharmonic for this method or had imaginary modes came out at 0.3 to 4 times the measured value."}, "notes": ["The forces are those of the antiferromagnetic state that was calculated, at 0 K. Heat that the spins carry is left out, and so is their scattering of phonons. That scattering would lower the lattice's part, above all where the spins are disordered. In our test at 300 K, MnF₂, MnO and MnTe, and NiO and Fe₂O₃ with a U, came out at 0.7 to 1.4 times their measured conductivities, but Cr₂O₃ at 3.4 times.", "An element's sites are numbered in the order in which the structure lists them.", "Wavevectors q are in the reciprocal axes of the conventional cell.", "The remaining notes are on the crystal's structure and ground state.", "In our tests on oxides, the gap in r²SCAN with a U missed measured ones by 0.5 eV on average, and was about as often too wide as too narrow.", "r²SCAN+U can choose the wrong magnetic order, or give one to a crystal that really has none."], "caution": "Some of these results are doubtful; see the notes after them.", "values": {"conductivity_W_per_m_K": null}, "structure": {"cell": {"a": 8.183, "c": 5.328}, "sites": [["Sr", "4e", 0.1653, 0.6653, 0.4933], ["Co", "2a", 0, 0, 0], ["Ge", "4e", 0.3574, 0.8574, 0.0496], ["O", "2c", 0, 0.5, 0.8181], ["O", "4e", 0.3616, 0.8616, 0.7263], ["O", "8f", 0.0815, 0.1798, 0.7909]], "relaxed_in": "r²SCAN+U (U = 2.3 eV on Co)", "starting_structure": "a measured one from the Crystallography Open Database"}, "ground_state": {"method": "r²SCAN+U", "program": "dft", "energy_above_hull_meV_per_atom": 0, "magnetic_order": "antiferromagnetic"}, "notes_on_the_results": {"notes": ["The conductivity isn't settled, since at 600 K the calculated widths of its phonons are on average 18.6% of their frequencies, counting none as over 100%, and we trust this perturbation theory only up to 8%. Without four-phonon scattering, whose calculated rates are unsure once they are so high, the mean width would be 10.8%. The fitted force constants give no imaginary phonon.", "The solution itself came to 0.82 W/(m K), as a mean over directions. That and the figures below may be far off, and count as no values. In our tests, crystals that were too anharmonic mostly came out at 0.4 to 0.9 times their measured conductivities, but CuI at 4 times. The force constants were fitted to the forces in 58 randomly displaced supercells, with Born charges found by perturbation theory with PBEsol+U, on the crystal as relaxed in that, with a U of 3.32 eV on Co.", "By direction, the solution came to 0.89 W/(m K) in the plane of a and b, and 0.67 along c.", "The heat capacity is 2.58 MJ/(m³ K). In displacements as large as classical thermal motion's, the cubic forces are 23% of the harmonic ones. The strongest bonds set that figure, which says little of a loosely held atom. Over all the modes, most of which carry little heat, the phonons' widths are on average 18.6% of their frequencies, and would be 10.8% without four-phonon scattering. Four-phonon collisions make 48% of the scattering of those that carry the heat.", "Half of the heat is carried by phonons below 61 cm⁻¹, and nine tenths below 733, in a spectrum that reaches 859 and whose widest gap runs from 559 to 702. Half is carried by free paths of over 0.89 nm, in modes that hold 1.0% of the heat capacity. Half is carried by phonons that are faster than 2.3 km/s, and half by those that live longer than 0.43 ps. These medians follow whichever modes still carry the heat, so more scattering can raise them.", "By frequency, in steps of 100 cm⁻¹ from zero, the shares of the heat are 59, 12, 6, 8, 1, 2, 0 and 9%, with 3% above 800. By branch, counted from the lowest at each wavevector, the first 6 carry 9, 29, 12, 2, 1 and 1%, and the other 66 together 46%.", "These are the 8 modes with the largest shares of the heat on this mesh of 225 wavevectors, each with its number of equivalent wavevectors, its frequency, speed and lifetime, and their joint share: branch 2 at q = (1/5, 0, 0), ×4, 25 cm⁻¹, 3.0 km/s, 8.2 ps, 12.8%; branch 2 at q = (1/5, 0, 1/9), ×8, 31 cm⁻¹, 2.8 km/s, 3.1 ps, 6.7%; branch 3 at q = (0, 0, 1/9), ×2, 38 cm⁻¹, 5.4 km/s, 2.8 ps, 5.5%; branch 3 at q = (1/5, 0, 0), ×4, 42 cm⁻¹, 4.6 km/s, 1.1 ps, 4.0%; branch 2 at q = (1/5, 1/5, 1/9), ×8, 38 cm⁻¹, 2.8 km/s, 1.8 ps, 3.4%; branch 1 at q = (1/5, 0, 1/9), ×8, 30 cm⁻¹, 2.7 km/s, 1.6 ps, 3.2%; branch 2 at q = (1/5, 1/5, 2/9), ×8, 53 cm⁻¹, 2.5 km/s, 1.6 ps, 2.1%; branch 1 at q = (1/5, 1/5, 0), ×4, 29 cm⁻¹, 2.4 km/s, 2.0 ps, 1.6%. The modes nearest Γ also stand for the longer waves that the mesh misses, so their shares, and those of the lowest frequencies, depend on the mesh. The four-phonon rates are sampled at random, so the lifetime and share of a mode that is scattered mostly that way can be far off.", "It would be 36% higher without four-phonon scattering, the same with one isotope of each element, and the same by relaxation times. Tunnelling between modes gives 71% of it, or 0.58 W/(m K), which is left out of the shares of the heat above. Our own correction for the longest sound waves, which phono3py's mesh samples poorly, gives 5% of the conductivity. In grains of 100 nm, whose walls scatter every phonon, it is 0.80 W/(m K), or 98% as much. Of the heat in those grains, tunnelling aside, half is carried below 74 cm⁻¹ and nine tenths below 737, and the lowest three branches carry 47%. With the bulk crystal's tunnelling, the conductivity within such a grain is 0.88 W/(m K) along a, 0.88 along b and 0.66 along c. Tunnelling isn't calculated again for the mean values without four-phonon scattering, with one isotope of each element and in grains, but is held at 0.58 W/(m K).", "By the fitted force constants, the lowest optical mode at Γ is 61 cm⁻¹, moving the atoms mostly perpendicular to c, with 88% of its kinetic energy on Sr; and the lowest mode of the waves that double the cell, at X, is 39 cm⁻¹, with 40% of its kinetic energy on Sr, 34% on O (22% on O3) and 18% on Ge. Under 40 cm⁻¹ the fit can be off by tens of cm⁻¹, and can hide a weak instability.", "At 600 K its phonons are strongly damped. Heat then also shifts their frequencies, which is left out, and can change the value by a third or more.", "A separate calculation of its harmonic spectrum, by frozen waves, found no imaginary mode at its own wavevectors."]}, "run_times": {"this_property": ["Drawing of randomly displaced supercells: 2 s on 4 vCPUs (Intel Xeon).", "r²SCAN+U single point, 62 runs (spin-polarised): from 25 s (72 atoms, 4 k-points) to 5.5 min (120 atoms, 2×2×2 k-mesh) on 16 vCPUs, summing to 59 min.", "PBEsol+U single point, 4 runs (24 atoms, spin-polarised): from 13 s (16 k-points, light settings) to 25 s (24 k-points) on 4 vCPUs (AMD EPYC), summing to 73 s.", "PBEsol+U single point (24 atoms, 175 k-points, spin-polarised): 28 s on 16 vCPUs (AMD EPYC).", "PBEsol+U search for the lowest filling of the orbitals, 2 runs (24 atoms, 8 k-points, spin-polarised, light settings): 13 to 40 s each on 4 vCPUs (AMD EPYC).", "PBEsol+U relaxation (24 atoms, 24 k-points, spin-polarised, 6 steps): 17 s on 16 vCPUs (AMD EPYC).", "PBEsol+U single point with band energies, 2 runs (24 atoms, 175 k-points, spin-polarised): 22 s (bands at 15 k-points) and 32 s (bands at 43 k-points) on 16 vCPUs (AMD EPYC).", "PBEsol+U DFPT permittivity and Born charges with their ground state (24 atoms, 48 k-points, 96-point k-mesh for the field's response in a reduced basis, spin-polarised): 4.7 min on 16 vCPUs (AMD EPYC).", "phono3py and FourPhonon, phonon Boltzmann transport with three-phonon scattering and randomly sampled four-phonon processes, after a fit of force constants to given forces (24 atoms, 225 three-phonon q-points): 3.7 min on 16 vCPUs (Intel Xeon).", "Together these used 18 vCPU-hours."]}}